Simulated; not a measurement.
{"fragment": "Sc(cyclo[C(CH2)CHCHCHCH])", "formula": "ScC6H6", "covered_by": "N*, 14 in the cell, or 12.1 a nm²", "face": "Al₃Sc(111)", "about": "Part of a network of reactions for the thermal atomic layer deposition of Al3Sc on itself. The slab was cut from the crystal at rev-vdW-DF2's lattice (a = 4.094 Å), and is 7.3 Å thick, with its lowest 50% of atoms held and Al and Sc outermost. In rev-vdW-DF2 it had the lowest surface energy of 9 endings of 5 low-index faces that aren't polar, each in its smallest cell, at chemical potentials midway between those of the film's equilibria with its two neighbouring solids. In rev-vdW-DF2's tests of this slab with Cl, CO and an adatom, a finer k-mesh than the energies' moved an energy of adsorption by up to 0.03 eV (2.3%), a wider cell (where the site was the same) by 0.04 eV (2.8%), and more held layers by 0.11 eV (7.6%), where the percentages are of those energies' mean size.", "method": "Plane-wave PAW DFT in our DFT code. rev-vdW-DF2 made the structures and vibrations, from starts that learned potentials proposed, and r²SCAN+rVV10, optB88-vdW and RPBE are single points on those structures. optB88-vdW is close kin to rev-vdW-DF2, so their agreement shows little. RPBE has no dispersion, so it binds large fragments too weakly, to the slab and to each other. A star marks what is adsorbed. Energies are electronic, with no zero-point energy unless they say so. PET-MAD ran with D3 dispersion. The slab is Al48Sc16, with its lowest 32 atoms held, in a cell of 1.16 nm² by 25 Å, with a dipole correction. Its k-mesh is 2×2 shifted for structures and 3×3 shifted for energies, which are extrapolated from a Gaussian smearing of 0.2 eV. Each energy had a search for lower electronic states. rev-vdW-DF2's also tested for a magnet, and the other methods have spin only where it found one. In a bond or a structure the slab's atoms are marked (s) and the layer's (l), and z is from the slab's highest atom under the layer alone. Atoms count as bonded within 1.22 times the sum of their covalent radii plus 0.1 Å, and hollows of different stacking aren't told apart. Wavenumbers are with the slab held still, so by the reduced mass the stretch of a bond to one of its atoms is too low, by up to about half where that atom is much the lighter. The layer is held still too, so the stretch of a heavy atom's bond to one of its light atoms can be several times too low. The layer's copies are spectators, and whatever the equation names is added to them. Every structure has that same count, which stay whole on the slab but are arranged anew, and its energy is taken against the layer alone, as its own search arranged it, which needn't be the lowest way. What is added can squeeze the spectators into the rest of a small cell, which can cost more than on a wide face at this coverage. Only a metal atom that is added, bare or in a complex, may bond to spectators, and not if one of its ligands is their like. Any other bond to one counts as another species, and so as another step. Whether such a layer would form, or last at a process's temperature, isn't tested here.", "the_layer_alone_in_rev-vdW-DF2": {"copies_by_their_bonds": {"N to 2 Al and 1 Sc": 7, "N to 3 Al and 1 Sc": 4, "N to 3 Al and 2 Sc": 2, "N to 3 Al": 1}, "copies_under_a_slab_atom": 6, "it_rebuilds_the_face": "It moves atoms of the slab by up to about 1.8 Å."}, "known_errors": ["Against 9 binding energies of H, O and small molecules on Ru, Rh and Ir, derived from measurements, the mean absolute error was 0.33 eV (29% of the mean size) in rev-vdW-DF2, 0.49 (43%) in r²SCAN+rVV10, 0.33 (29%) in optB88-vdW and 0.29 (25%) in RPBE. In rev-vdW-DF2, all of them were too strong. RPBE's error is mostly that of NH₃ and two alkanes, which it binds too weakly or not at all. In rev-vdW-DF2, 7 differences between them of over 0.2 eV (0.61 on average) were 25% off, and 100% had the right sign. So rev-vdW-DF2 missed our pass mark (0.2 eV and 25%, with differences under 50% off and 85% right in sign). Trends between faces are barely tested. No measured case had a halogen, a precursor or a large ligand, or was on Mo or a compound.", "In all 26 whole reactions that were checked against tabulated enthalpies (of metal halides, carbonyls and RuO₄), all four methods put the way from the gaseous precursor to the film too far uphill, by a mean 1.6 to 1.9 eV a molecule (47% to 57% of the mean size). Their spread doesn't show this error, and how it's shared among the steps is unknown.", "That check is of clean faces. Among spectators only two values were checked, water's binding among O on Ru and CO's barrier to burning among O on Rh (with 0.44 of a layer, against the measured 0.5), and the mean absolute error was 0.18 eV (20% of the mean size) in rev-vdW-DF2, 0.33 (37%) in r²SCAN+rVV10, 0.18 (21%) in optB88-vdW and 0.27 (30%) in RPBE. These are too few for a pass.", "A lower arrangement may exist. A fragment that is no step's reactant has seldom had such a start.", "Of 161 random states and tops on covered faces, a search twice as long from another seed found one lower by over 0.1 eV for 29 (18%), by 1.12 eV at most, and only a higher one for 25. It found one for 1 of the 2 that had none.", "In 14 random cases with no spin in the narrower cells, VASP's r²SCAN+rVV10 gave the saddles' heights over their two ends within 0.008 eV of this program's on average (1.0% of their mean size), and 0.04 eV at worst."], "search": "The learned potential PET-MAD relaxed 64 starts, and then 48 changes to the lowest. Some were set aside, as two spectators came within bonding distance (2 starts); one of the slab's atoms left its site (1 start). Another learned potential relaxed the lowest again. DFT relaxed 5 of the proposed structures.", "reaction": "Sc(solid) + 6 CH4(g) → Sc(cyclo[C(CH2)CHCHCHCH])* + 9 H2(g)", "its_energy_eV": {"covered": {"rev-vdW-DF2": 2.45, "r²SCAN+rVV10": 3.13, "optB88-vdW": 2.27, "RPBE": 4.3, "range": "2.03 eV, 67% of their mean size (0.86 eV without RPBE)", "signs": "agree"}, "clean": {"rev-vdW-DF2": 4.62, "r²SCAN+rVV10": 5.23, "optB88-vdW": 4.58, "RPBE": 6.2}}, "rise_from_the_clean_face_eV": {"rev-vdW-DF2": -2.17, "r²SCAN+rVV10": -2.1, "optB88-vdW": -2.31, "RPBE": -1.91, "range": "0.40 eV, 19% of their mean size (0.21 eV without RPBE)", "signs": "agree"}, "in_rev-vdW-DF2": {"bonded": "Sc to 4 Al and 2 Sc; C to 1 Al; Sc to a spectator's N (×2)", "bonded_on_the_clean_face": "Sc to 3 Al and 1 Sc; C to 1 Al and 1 Sc; H to 1 Sc", "bonds_to_the_slab_Å": {"Sc1–Al(s)": [2.88, 2.96, 3.29, 3.31], "Sc1–Sc(s)": [3.27, 3.57], "C2–Al(s)": [2.02]}, "own_bonds_Å": {"Sc1–C5": 2.64, "C2–C5": 1.5, "Sc1–C6": 2.56, "C5–C6": 1.43, "Sc1–C8": 2.46, "C6–C8": 1.42, "Sc1–C10": 2.4, "C8–C10": 1.42, "Sc1–C12": 2.48, "C5–C12": 1.43, "C10–C12": 1.43}, "bader_charge_e": "not given, as its basins were doubtful", "work_function_eV": {"the_layer_alone": 3.4, "with_it": 3.53}, "to_the_nearest_spectators_Å": ["Sc1–N(l) 2.10", "Sc1–N(l) 2.22", "H3–N(l) 2.93"], "structure_Å": "Sc1 0.00 0.00 0.46; C2 3.38 -1.70 0.85; H3 4.11 -0.94 1.18; H4 3.72 -2.66 1.29; C5 2.03 -1.38 1.43; C6 0.87 -2.21 1.42; H7 0.80 -3.18 0.92; C8 -0.12 -1.66 2.27; H9 -1.08 -2.11 2.50; C10 0.39 -0.44 2.79; H11 -0.10 0.22 3.50; C12 1.70 -0.26 2.25; H13 2.37 0.57 2.46; Sc(s) 2.14 0.92 -1.83; Sc(s) -3.56 0.34 0.43; Al(s) -1.66 1.25 -1.54; Al(s) 0.80 -1.59 -1.90; Al(s) 1.12 3.08 0.01; Al(s) -1.82 -1.67 -1.72; Al(s) 3.63 -1.96 -1.13; N(l) -1.87 -0.33 -0.44; N(l) -0.47 2.12 0.00; N(l) 6.50 -0.46 -0.45"}, "doubts": ["Some of these results are doubtful; see the notes after them."], "notes_on_the_results": {"doubts": ["Sc(cyclo[C(CH2)CHCHCHCH])*, with the layer, moves an atom of the slab by about 2.27 Å, so it doesn't simply lie on the face as that was cut."]}, "run_times": ["a search for a fragment's layers with the learned potential PET-MAD (84 atoms): 2,096 s on 16 vCPUs (AMD EPYC).", "anneals by molecular dynamics, and relaxations with a learned potential, and not DFT (78 atoms): 78 s on one shared H100.", "relaxations with a learned potential, and not DFT, 2 runs (78 to 91 atoms): 1 to 2 s each on one shared H100.", "rev-vdW-DF2 relaxation of a slab in our DFT code, 10 runs (78 to 91 atoms): 47 to 481 s each on 16 vCPUs (AMD EPYC, Intel Xeon).", "rev-vdW-DF2 single point on a slab in our DFT code, with a search for lower electronic states, 6 runs (78 to 91 atoms): 13 to 326 s each on 16 vCPUs (AMD EPYC, Intel Xeon).", "a search for a fragment's poses with the learned potential PET-MAD (77 atoms): 878 s on 16 vCPUs (AMD EPYC).", "a search for a fragment's poses among spectators with the learned potential PET-MAD (91 atoms): 804 s on 16 vCPUs (Intel Xeon).", "r²SCAN+rVV10 single point on a slab in our DFT code, with a search for lower electronic states, 3 runs (78 to 91 atoms): 238 to 252 s each on 16 vCPUs (Intel Xeon).", "optB88-vdW single point on a slab in our DFT code, with a search for lower electronic states, 3 runs (78 to 91 atoms): 24 to 77 s each on 16 vCPUs (AMD EPYC, Intel Xeon).", "RPBE single point on a slab in our DFT code, with a search for lower electronic states, 3 runs (78 to 91 atoms): 22 to 73 s each on 16 vCPUs (AMD EPYC, Intel Xeon).", "rev-vdW-DF2 force constants of an adsorbate by finite differences in our DFT code, 3 runs (91 atoms): 196 to 795 s each on 16 vCPUs (AMD EPYC, Intel Xeon)."]}